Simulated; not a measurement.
{"material": "amorphous Sb₂₈Ge₂₂Si₂₀Te₃₀", "nominal_atomic_percent": {"Ge": 22.0, "Sb": 28.0, "Si": 20.0, "Te": 30.0}, "how_its_cells_were_made": "A learned potential (a NEP) cooled 6 melts of about 100 atoms (starting temperature 1200 K) at 0.7 K/ps, under 0.3 GPa, and another, PET-MAD, annealed them. VASP, in r²SCAN+rVV10 without spin, then relaxed each glass's atoms and volume at 0 K. The melts were cooled under a load, which was chosen to bring six trial glasses near their measured densities. So fast a quench leaves more disorder than a real glass has, and the composition may really crystallise or unmix.", "cell": "Number 2 of 6. One cell's values scatter about the glass's.", "atoms_in_the_cell": {"Ge": 22, "Sb": 28, "Si": 20, "Te": 30}, "structure": {"method": "A learned potential's quench, last relaxed in r²SCAN+rVV10 by our DFT code.", "cubic_cell_side_angstrom": 14.435, "positions_angstrom": {"Ge": [[2.16, 6.93, 5.25], [7.63, 4.67, 1.86], [3.34, 10.21, 6.84], [13.84, 8.58, 2.78], [3.19, 7.82, 7.26], [4.7, 12.83, 9.1], [3.32, 5.11, 4.1], [1.76, 8.69, 3.56], [9.76, 10.38, 9.31], [1.64, 7.54, 9.18], [4.42, 12.23, 11.52], [11.08, 0.93, 10.9], [12.53, 3.36, 7.61], [10.75, 11.15, 1.71], [5.84, 13.38, 13.29], [0.91, 12.34, 5.02], [10.54, 0.88, 0.7], [4.31, 9.85, 0.24], [9.76, 0.29, 12.92], [9.36, 12.32, 12.94], [10.3, 6.85, 0.04], [12.32, 10.48, 3.46]], "Sb": [[3.96, 1.1, 4.82], [14.05, 13.22, 1.04], [6.6, 12.54, 5.33], [1.29, 4.32, 2.5], [11.18, 8.33, 12.37], [2.85, 7.81, 1.28], [13.95, 5.9, 8.86], [1.77, 3.59, 14.06], [8.2, 10.05, 4.79], [11.28, 3.94, 5.28], [1.69, 1.47, 3.09], [13.07, 5.88, 2.94], [14.37, 5.71, 6.02], [7.09, 9.43, 0.11], [5.04, 6.26, 2.39], [5.03, 7.1, 11.13], [5.51, 6.85, 8.16], [3.83, 9.59, 11.9], [8.3, 0.28, 9.61], [4.45, 4.55, 13.79], [12.72, 1.95, 3.76], [6.96, 5.88, 5.67], [4.84, 3.98, 7.91], [9.8, 3.0, 2.2], [2.57, 12.01, 0.58], [1.14, 9.76, 10.6], [13.13, 1.42, 0.29], [8.58, 8.81, 11.38]], "Si": [[10.16, 6.2, 8.52], [3.16, 3.97, 9.84], [5.41, 11.26, 7.35], [10.26, 13.47, 2.21], [1.85, 14.37, 5.98], [1.09, 3.41, 6.54], [9.62, 2.14, 5.9], [7.5, 12.0, 14.4], [10.63, 3.92, 8.9], [3.35, 3.43, 5.86], [11.6, 14.02, 4.11], [12.53, 11.26, 0.11], [11.31, 10.96, 12.59], [0.15, 1.49, 5.54], [1.68, 11.04, 8.35], [2.69, 6.06, 10.78], [2.6, 10.69, 4.6], [8.8, 9.77, 2.18], [13.44, 12.62, 3.54], [10.76, 0.12, 6.23]], "Te": [[12.06, 11.65, 10.33], [5.79, 8.12, 4.38], [10.62, 3.54, 11.38], [12.31, 5.1, 0.3], [14.04, 9.19, 0.21], [0.86, 5.81, 12.53], [7.95, 12.0, 10.71], [4.12, 14.38, 0.56], [7.95, 1.82, 4.06], [1.04, 2.84, 9.07], [7.28, 1.08, 12.54], [12.83, 0.63, 7.65], [9.94, 7.49, 2.57], [8.31, 6.25, 10.22], [4.58, 11.53, 3.31], [1.94, 12.73, 12.29], [8.41, 3.05, 7.93], [13.47, 0.6, 12.03], [4.05, 2.53, 11.73], [10.9, 10.63, 5.6], [8.07, 5.64, 13.84], [9.15, 12.98, 7.37], [11.96, 7.95, 8.63], [5.73, 2.87, 1.17], [2.15, 13.57, 8.61], [9.45, 7.0, 6.22], [14.04, 11.05, 6.94], [6.99, 9.53, 8.19], [5.63, 0.75, 8.64], [7.7, 13.48, 2.04]]}}, "density": {"method": "The volume that VASP's r²SCAN+rVV10 gave after the learned potential's quench.", "known_error": "It was about 4% under the measured density in 32 chalcogenide glasses and films.", "g_per_cm3": 5.19}, "thermal_conductivity": {"method": "Calculated by the harmonic theory of Allen and Feldman, in r²SCAN+rVV10 without spin, by our plane-wave PAW DFT code. That relaxed the cell's atoms again at its volume, to 0.003 eV/Å, and found its force constants by perturbation theory, at 300 eV and Γ. They were interpolated to 4×4×4 wavevectors. The long-ranged forces of the Born charges are left out in this cell, where the filled and empty levels at that k-point, which may be a defect's, lie within 0.5 eV, and the levels there are smeared by 0.05 eV. A mode's diffusivity sums its couplings to the others by the heat flux, and we gave that sum's delta function a Gaussian's standard deviation of 0.39 meV, which is four spacings of the lower half of the modes. The modes have Bose–Einstein statistics, and the structure is frozen at every temperature. Anharmonicity, the long free paths of sound waves, any electrons' heat and a film's interfaces are left out.", "known_error": "It usually reads low, and it failed its check on changes. For about 35 chalcogenide glasses and films at room temperature, it gave a median of about 0.75 of the measured value, and 0.6 to 1.15 for eight in ten. Most bulk selenides read about 0.7, as did Ge₂Sb₂Te₅, the best-measured film, while one laboratory's films and two Te-rich glasses mostly read high. It followed the changes among bulk Ge–Ga–Se glasses, but among like tellurides it did worse than assuming none. Other temperatures are unchecked, and many such glasses soften or crystallise below 600 K.", "at_300_k_w_per_m_k": 0.162, "along_x_y_and_z_at_300_k_w_per_m_k": [0.157, 0.16, 0.168], "by_temperature_w_per_m_k": {"100 K": 0.148, "150 K": 0.156, "200 K": 0.159, "250 K": 0.161, "300 K": 0.162, "400 K": 0.163, "500 K": 0.163, "600 K": 0.164}}, "run_times": ["r²SCAN+rVV10 relaxation, perturbation theory and Allen–Feldman sums in our DFT code (100 atoms): 876 s on 16 vCPUs (AMD EPYC)."]}